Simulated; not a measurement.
{"formula": "YMg2ZrAu4", "space_group": "P4/mmm", "property": "electron–phonon coupling and superconductivity", "method": {"name": "Harmonic phonons and their coupling to the electrons by linear response in PBEsol, with spin–orbit coupling, and then the isotropic Eliashberg equations, with an assumed μ* of 0.13, the conventional value (arXiv:cond-mat/9604124), which we take at the phonons' root mean square energy", "program": "dft", "known_error": "In our tests on 11 heavy superconductors it gave 0.4 to 3.4 times the measured transition temperatures, and typically 0.8 times."}, "notes": ["The mesh of phonons stands for a supercell 13 Å wide. The electrons' smearing of 0.4 eV, with which the phonons were calculated, can hide a weak charge-density wave. For the sums over the Fermi surface, the phonons and their coupling were interpolated onto a much denser mesh.", "Our own script gets the gap at 0 K, which is Δ and not 2Δ, from the isotropic transition by Mitrović's fit, the coherence length from that gap, and the penetration depth from λ and the plasma energy, as means over directions for a crystal without defects.", "It's in PBEsol since we don't run r²SCAN's linear response with spin–orbit coupling."], "caution": "Some of these results are doubtful; see the notes after them.", "structure": {"cell": {"a": 4.814, "c": 6.772}, "sites": [["Y", "1a", 0, 0, 0], ["Mg", "1b", 0, 0, 0.5], ["Mg", "1c", 0.5, 0.5, 0], ["Zr", "1d", 0.5, 0.5, 0.5], ["Au", "4i", 0, 0.5, 0.2679]], "relaxed_in": "r²SCAN", "starting_structure": "a calculated one from the Open Quantum Materials Database"}, "values": {"electron_phonon_coupling_lambda": 0.79, "lambda_by_the_element_that_moves": {"Y": 0.05, "Mg": 0.04, "Zr": 0.08, "Au": 0.62}, "three_lowest_branches_share_of_lambda_percent": 52, "most_strongly_coupled_share_of_the_zone_that_gives_half_of_lambda_percent": 38, "superconducting_temperature_K": 2.1, "superconducting_temperature_at_other_mu_star_K": {"0.10": 2.7, "0.16": 1.6}, "superconducting_temperature_anisotropic_K": 2.3, "superconducting_temperature_by_mcmillans_formula_K": 2.4, "superconducting_temperature_by_allen_and_dynes_formula_K": 2.5, "superconducting_gap_meV": 0.33, "gap_spread_percent": 50, "london_penetration_depth_nm": 54, "coherence_length_nm": 200, "sommerfeld_coefficient_with_phonon_enhancement_mJ_per_K2_per_mol_of_formula_units": 19, "states_of_both_spins_at_fermi_level_per_eV_per_atom": 0.57, "plasma_energy_eV": 4.9, "root_mean_square_fermi_speed_1e6_m_per_s": 0.56, "coupling_weighted_logarithmic_mean_phonon_energy_meV": 5.6, "coupling_weighted_root_mean_square_phonon_energy_meV": 9.7, "lambda_times_mean_square_phonon_energy_meV2": 74, "phonon_energy_below_which_half_of_lambda_lies_meV": 5.0, "highest_phonon_energy_meV": 31}, "ground_state": {"method": "r²SCAN", "program": "dft", "energy_above_hull_meV_per_atom": 0, "magnetic_order": "none"}, "notes_on_the_results": {"notes": ["The values aren't for the structure given, but for the one to which it relaxes again in PBEsol without spin–orbit coupling, where its volume is 2.2% smaller.", "The density of states is averaged over much less than 0.1 eV, and a mean over that range differs from it.", "The anisotropic transition temperature is from equations that let the gap vary over the Fermi surface, and follow the density of states away from the Fermi level. At a quarter of that temperature, the middle 90% of the states at the Fermi level have gaps of 0.26 to 0.43 meV, a spread of 50% of their mean.", "With an eighth of the points on the mesh for the Fermi surface, λ comes out within 1%, and the transition within 0.1 K. The full mesh's density of states is within 3% of the converged one. There were 2 runs, in which the phonons' mesh, the k-points and the Fermi surface's mesh stood for supercells of the following widths. At 12, 35 and 93 Å, the softest phonons depended much on their interpolation, and λ was 0.77. The run at 13, 27 and 108 Å gave this result. At q = (0.5, 0, 0.5) and q = (0.5, 0.5, 0.5) in the reciprocal axes of the cell that is given, where a distortion would double the primitive cell, the phonons are merely interpolated, so an instability there could be missed. Plainly interpolated, some phonons would be imaginary, and only their correction on a finer mesh of k-points makes them real, so λ is rougher than usual."]}, "run_times": {"this_property": ["PBEsol single point, 2 runs (8 atoms): 8 s (64 k-points) and 21 s (576 k-points) on 4 vCPUs (Intel Xeon).", "PBEsol relaxation (8 atoms, 256 k-points, 4 steps): 23 s on 4 vCPUs (Intel Xeon).", "PBEsol+SOC DFPT electron–phonon coupling with its ground state, Boltzmann resistivity and Eliashberg equations, 2 runs (8 atoms): 30 min (144 k-points, 18-point q-mesh, 9,216-point fine k- and q-mesh) and 1.8 h (216 k-points, 8-point q-mesh, 4,096-point fine k- and q-mesh) on 60 vCPUs (Intel Xeon).", "Together these used 135 vCPU-hours."]}}